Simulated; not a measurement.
{"formula": "HgBeS2", "space_group": "Pna2_1", "property": "point defect", "of": {"defect": "Eu on Hg's site"}, "method": {"name": "r²SCAN supercell at one k-point, searched from several starting structures in PBEsol, corrected for its size, and set against HSE06's band edges", "program": "VASP 6.6.1, with our DFT code for the band edges and the permittivity, and pydefect 0.10.1 for the correction", "known_error": "Levels of a 4f shell weren't checked against measurement, but in r²SCAN Eu's lay 1.1 and 2.9 eV nearer the valence band, in two crystals, than an empirical model of spectra puts them; formation energies were 0.5 eV off for Schottky and Frenkel pairs, nearly all in halides, and a like calculation of neutral oxygen vacancies was 0.8 eV off."}, "notes": ["Charges from +1 to −1 were calculated, in a supercell of 64 atoms whose images lie 11.8 Å apart. There, at one mean-value k-point, away from Γ, VASP relaxed ten defect structures with PBEsol, and then, with r²SCAN, the best at each charge that the defect held. A relaxation stops, often at its first step in the second functional, once it is predicted to gain under 4 meV more in the first or 8 meV in the second, and that gain is counted. One that runs out of steps may have up to 50 meV left. The size correction (after Kumagai and Oba) uses a static permittivity of 12.7 to 13.5 by axis.", "Where Eu has a partly filled d or f shell, its levels are less sure, since r²SCAN misplaces such a shell. Spin–orbit coupling is left out, though it is strong in the f shell of Eu.", "Each charge's spin was set by Hund's rule. Only the nearest neighbours are listed, so longer bonds may be left out. HSE06 often makes so wide a gap too narrow, by a few tenths of an eV or, in the widest, by over 2 eV, so levels may lie further from one edge or both than is given, and one just inside the true gap may be missed. The edges' error also passes into the formation energies of charged states, and of those with a shallow or localised carrier.", "The remaining notes are on the crystal's structure and ground state.", "The gap in r²SCAN is typically 20 to 30% too narrow, by our tests."], "caution": "Some of these results are doubtful; see the notes after them.", "structure": {"cell": {"a": 6.446, "b": 7.65, "c": 6.249}, "sites": [["Hg", "4a", 0.0867, 0.1249, 0], ["Be", "4a", 0.0701, 0.6254, 0.0065], ["S", "4a", 0.0507, 0.5936, 0.6683], ["S", "4a", 0.1122, 0.1553, 0.5956]], "relaxed_in": "r²SCAN", "starting_structure": "a calculated one from the Alexandria database"}, "values": {"host_band_gap_eV": 2.58, "stable_charges": [1, 0], "transition_levels": [{"charges": "+1/0", "above_valence_band_eV": 0.89, "below_conduction_band_eV": 1.69}], "formation_energy_with_fermi_level_at_valence_band_top_eV": {"+1": 0.12, "0": 1.01}, "formation_energy_with_fermi_level_in_mid_gap_eV": 1.01, "growth_for_these_energies": {"favours_the_defect": "most", "chemical_potentials_from_elements_at_0_K_eV": {"Eu": -4.47, "Hg": 0.0}, "in_equilibrium_with": ["the phases into which the crystal would decompose, in its place", "elemental Hg", "solid HgS from the Materials Project", "solid Eu₃S₄ from the Materials Project"]}, "unpaired_electrons": {"+1": 6, "0": 7}, "capture_of_a_carrier": {"charge_before": 1, "captures": "electron", "zero_phonon_line_eV": 1.69, "relaxation_energy_eV": 0.16, "mean_phonon_energy_meV": null, "huang_rhys_factor": null, "classical_barrier_to_nonradiative_capture_eV": null, "emission_peak_if_radiative_eV": 1.53, "emission_width_at_300_K_eV": 0.21}}, "ground_state": {"method": "r²SCAN", "program": "our DFT code", "energy_above_hull_meV_per_atom": 44, "magnetic_order": "none"}, "notes_on_the_results": {"notes": ["Aligned by the mean electrostatic potential, HSE06's valence-band top lies 0.40 eV below r²SCAN's, and its conduction-band bottom 0.19 eV above r²SCAN's, whose gap is 1.99 eV with the supercell's settings. These values leave out spin–orbit coupling, which hardly changes the ground state's gap. Unless it is said below, a deep level stays put while those edges move, so its depth changes by that edge's shift.", "At a charge of +1, with six unpaired electrons and 93% of the atoms' spin on one Eu, it has 4 S at 2.69 to 2.75 Å, where Hg had 4 S at 2.54 to 2.57 Å. At a charge of 0, with seven unpaired electrons and 98% of the atoms' spin on one Eu, it has 4 S at 2.73 to 2.79 Å, where Hg had 4 S at 2.54 to 2.57 Å.", "These energies put the crystal 44 meV per atom above its competing phases of other formulas, so it is taken as level with them, which narrows the chemical potentials' range or fixes them.", "At a charge of +1 the defect can capture an electron from the conduction-band bottom, which frees 1.69 eV. The atoms then move, by 1.8 amu^½ Å in mass-weighted distance, and give 0.16 eV to phonons, so the emission peaks at 1.53 eV. Of that relaxation, 0.12 eV is the correction for the cell's size, mostly for the ions' polarisation beyond it. The motion and its forces are only those within the cell. They relax too little within the cell for the phonons' energy to be told from noise, but by a classical estimate the band is 0.21 eV wide at half its height at 300 K. As it came, that energy is 49 meV, for a Huang–Rhys factor of 3.3, which is only for information. The two states' parabolas cross 3.6 eV up, which is the classical barrier to capture without light. Any error in HSE06's gap passes into these energies. This isn't the light of a transition within Eu's own d or f shells, which wasn't calculated. With so little relaxation the barrier can't be told from noise either. In our tests in GaN, this method's emission peaks were 0.15 to 0.9 eV too low."]}, "run_times": {"this_property": ["Our DFT code, r²SCAN single point (16 atoms, 36 k-points): 13 s on 4 vCPUs (AMD EPYC).", "Our DFT code, HSE06 single point (16 atoms, 36 k-points): 59 s on 16 vCPUs (AMD EPYC).", "Our DFT code, r²SCAN single point with band energies (16 atoms, 64 k-points, bands at 4 k-points): 16 s on 4 vCPUs (AMD EPYC).", "Our DFT code, r²SCAN DFPT Γ-point phonons, permittivity and Born charges with their ground state (16 atoms, 54 k-points, further k-points of its own for the field's response): 54 s on 16 vCPUs (AMD EPYC).", "pydefect, finite-size charge corrections, 10 runs: 1 to 3 s each on 4 vCPUs, summing to 20 s.", "Its runs, timed or not, include those on the perfect crystal, and any on an element, but not those behind its hull of competing phases."]}}